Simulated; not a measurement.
{"formula": "Mo6Fe6C", "space_group": "Fd-3m", "property": "electric field gradients and quadrupole couplings", "method": {"name": "r²SCAN", "program": "dft", "known_error": "In our tests on 74 crystals, none a known magnet or with a U, 83 quadrupole couplings lay typically 10% from the measured ones, but small ones can be far off, and in four salts with nearly degenerate d orbitals Fe's Mössbauer splittings were mostly 1.6 to 3 times too large."}, "notes": ["The gradients are for atoms at rest. Vzz is the tensor's principal value of largest size. A coupling is the size of eQVzz/h, for the isotope's tabulated quadrupole moment Q (Stone, IAEA, INDC(NDS)-0833, 2021). A site's number counts its element's sites in the structure's order.", "The gradients are those of the magnetic state, whose order, uneven filling of the orbitals or slight distortion can give a site a gradient or an asymmetry that the structure's symmetry forbids. Where it makes a site's atoms differ, the largest is given. An NQR line leaves out the hyperfine field of that order, which would split it.", "The remaining notes are on the crystal's structure and ground state.", "r²SCAN puts the magnetic metals Cr, Fe and Co too low in energy beside many of their compounds, so one that has been made can seem unstable, most of all where that element is among its competing phases.", "r²SCAN can give a metal moments that are too large, or that the real one lacks, and can choose the wrong order."], "caution": "Some of these results are doubtful; see the notes after them.", "values": {"sites": {"Mo": {"Vzz_1e21_V_per_m2": 5.13, "asymmetry": 0.23, "Vzz_axis": "along ⟨110⟩", "isotope": "95Mo", "quadrupole_coupling_size_MHz": 2.73, "highest_NQR_line_MHz": 0.81}, "Fe1": {"Vzz_1e21_V_per_m2": -3.99, "asymmetry": 0.0}, "Fe2": {"Vzz_1e21_V_per_m2": 0.65, "asymmetry": 0.0}, "C": {"Vzz_1e21_V_per_m2": 0.0}}}, "structure": {"origin_choice": 2, "cell": {"a": 11.03}, "sites": [["Mo", "48f", 0.4312, 0.125, 0.125], ["Fe", "16c", 0, 0, 0], ["Fe", "32e", 0.2071, 0.2071, 0.2071], ["C", "8b", 0.375, 0.375, 0.375]], "relaxed_in": "r²SCAN", "starting_structure": "a guess, made by putting other elements into another crystal's structure, and relaxing or resizing it with learned potentials"}, "ground_state": {"method": "r²SCAN", "program": "dft", "energy_above_hull_meV_per_atom": 68, "magnetic_order": "ferromagnetic"}, "notes_on_the_results": {"notes": ["By Löwdin's projections, Mo's d orbitals hold 5.30 electrons, and dxy + dx²−y² − (dxz + dyz)/2 − dz² is +0.01, with z along the axis of Vzz. These counts move charge from anions to cations, so they compare only between sites with like neighbours, and to about 0.03 electron. A positive imbalance makes Vzz more positive, but uneven p orbitals, which aren't counted, often outweigh it.", "At Fe1 and Fe2, a coarser mesh of k-points may change the gradient by up to a quarter, or by 0.04 × 10²¹ V/m² where it is small."]}, "run_times": {"this_property": ["r²SCAN single point with electric field gradients, 2 runs (26 atoms, spin-polarised): 29 s (6×6×6 k-mesh) and 66 s (7×7×7 k-mesh) on 16 vCPUs.", "r²SCAN single point (26 atoms, 7×7×7 k-mesh, spin-polarised): 75 s on 16 vCPUs (Intel Xeon).", "Together these used 45 vCPU-minutes."]}}